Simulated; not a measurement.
{"material": "amorphous Si₇₃Al₂₇ oxynitride with 43% N", "family": "silicate glasses and oxynitrides", "design": {"base": "Si", "second": "Al", "second_percent": 27, "third": null, "third_percent": 0, "fourth": null, "fourth_percent": 0, "nitrogen": 43}, "nominal_atomic_percent": {"Al": 10.65, "N": 26.04, "O": 34.51, "Si": 28.8}, "method": "One cell of this glass, which learned potentials quenched from the melt and DFT then relaxed. One cell's values scatter about the glass's. Springs kept the hot anions from pairing. So fast a quench leaves more disorder than a real glass has, and the composition may really crystallise or unmix. VASP then calculated the cells in r²SCAN+rVV10 at one k-point, without spin. A cell counts as relaxed if no force is over 0.15 eV/Å. A learned potential proposes how the ions follow a strain or a field, and directions in which it slides are pinned. That can leave one cell's modulus a fifth too high. The moduli are Voigt's averages, an upper bound. Neighbours are counted within 1.32 times the cation's usual distance to its three nearest anions, and their means are over the cations. The mean bond length averages each kind of bond's median. The formation energy is from the elements' crystals and molecules, whose runs had their own cutoff and k-meshes, with no correction. The electrons' responses are plain r²SCAN's. The spectrum is of independent electrons on a finer mesh, with the empty bands raised by HSE06's shift. Tauc's line is fitted where α is 30,000 to 200,000 per cm, and no gap is given where it ends well below the cells' lowest transitions. The index is at 633 nm, from ε∞ in a finite field, with that spectrum's dispersion.", "check_against_measurements": {"summary": "Against measurements on dense films and bulk glasses of oxides and oxynitrides, this method's mean error, and its root-mean-square error in a change, were: density 1% low and 5% (45 cases); Young's modulus 18% low and 21% (29 cases); index 1% high and 3% (34 cases); dielectric constant κ 3% low and 37% (76 cases); Tauc gap 13% low and 23% (31 cases, and 1 with no value). Over amorphous materials of all sorts, they were 1% high and 2% for 50 bond lengths, and 1% high and 13% for 53 coordination numbers. No formation energy or thermal conductivity was compared.", "properties": {"density": {"bar": "met", "least_change_taken_as_resolved": "12%"}, "Young's modulus": {"bar": "missed, with an error in a change of 21% (23% among films), against a bar of 11% and 64% for predicting no change", "least_change_taken_as_resolved": "26%"}, "refractive index": {"bar": "missed, with an error in a change of 4.1% among films, against a bar of 3.5% and 19% for predicting no change", "least_change_taken_as_resolved": "7%"}, "dielectric constant κ": {"bar": "missed, with an error in a change of 37% (45% among films), against a bar of 15% and 90% for predicting no change", "least_change_taken_as_resolved": "57%"}, "Tauc gap": {"bar": "missed, with an error in a change of 23%, against a bar of 9% and 39% for predicting no change", "least_change_taken_as_resolved": "26%"}, "mean bond length": {"bar": "missed, with an error in a change of 2.7% among films, against a bar of 2% and 22% for predicting no change", "least_change_taken_as_resolved": "4%"}, "mean coordination number": {"bar": "missed, with an error in a change of 13% (15% among films), against a bar of 10% and 69% for predicting no change", "least_change_taken_as_resolved": "17%"}}}, "atoms_in_the_cell": {"Al": 11, "N": 27, "O": 36, "Si": 30}, "density_g_per_cm3": 2.898, "youngs_modulus_gpa": 173.076, "mean_coordination": 4.146, "mean_bond_length_angstrom": 1.734, "formation_energy_ev_per_atom": -2.138, "static_dielectric_constant": 7.312, "refractive_index": 1.784, "tauc_gap_ev": 4.895, "bulk_modulus_gpa": 115.251, "shear_modulus_gpa": 69.246, "electronic_dielectric_constant": 3.119, "hse06_gap_between_levels_at_gamma_ev": 3.81, "failures": [], "structure_from_the_learned_potential": {"cubic_cell_side_angstrom": 10.643, "positions_angstrom": {"Al": [[5.087, 4.21, 0.786], [8.03, 2.343, 6.891], [5.846, 3.256, 5.309], [9.568, 3.375, 9.158], [1.284, 5.886, 1.179], [1.696, 5.919, 5.578], [4.542, 6.113, 6.517], [5.002, 1.591, 2.753], [2.071, 1.382, 2.704], [6.933, 0.049, 0.224], [8.447, 2.241, 1.05]], "N": [[8.338, 2.042, 2.87], [6.035, 1.256, 4.356], [1.565, 7.981, 8.758], [0.628, 2.764, 9.182], [8.671, 6.438, 1.302], [8.081, 9.962, 4.092], [7.33, 8.889, 0.546], [1.337, 1.587, 6.756], [5.388, 6.904, 0.13], [5.007, 4.362, 6.499], [6.356, 9.985, 6.432], [6.651, 7.955, 8.352], [2.152, 9.45, 6.05], [0.055, 5.4, 8.694], [2.785, 4.28, 8.191], [3.258, 9.348, 0.186], [9.205, 0.676, 0.285], [9.036, 7.34, 3.997], [0.622, 4.542, 6.141], [4.739, 8.235, 2.166], [8.824, 8.705, 6.596], [5.241, 0.405, 9.897], [5.123, 3.547, 9.588], [9.272, 7.876, 9.449], [9.635, 9.016, 1.771], [3.64, 0.48, 2.392], [4.036, 9.077, 8.065]], "O": [[4.09, 5.265, 1.771], [2.584, 7.118, 0.932], [9.003, 6.149, 6.559], [2.826, 5.376, 4.32], [8.936, 3.814, 0.17], [8.986, 3.825, 7.502], [10.643, 9.427, 4.226], [6.73, 4.507, 1.311], [0.786, 9.656, 0.11], [6.226, 2.048, 6.799], [10.295, 2.614, 4.719], [6.472, 0.367, 2.015], [8.054, 10.118, 8.826], [8.612, 0.837, 6.23], [7.03, 1.879, 0.046], [0.586, 0.772, 2.062], [4.695, 3.324, 3.812], [0.513, 7.229, 5.661], [2.614, 0.643, 8.931], [0.502, 7.156, 0.155], [2.372, 3.109, 2.6], [2.415, 2.957, 5.043], [0.001, 0.228, 8.591], [1.667, 4.631, 0.124], [0.401, 5.967, 2.634], [1.917, 0.514, 4.377], [2.332, 8.903, 3.049], [5.309, 7.572, 6.068], [8.977, 4.619, 3.359], [4.919, 5.942, 8.382], [2.874, 6.855, 6.622], [7.735, 3.32, 5.242], [7.41, 5.649, 9.628], [4.007, 0.858, 6.164], [4.898, 2.505, 1.196], [8.572, 1.934, 8.665]], "Si": [[0.132, 7.046, 9.187], [1.519, 4.245, 9.202], [9.3, 8.952, 3.431], [9.454, 6.088, 2.874], [2.438, 0.544, 5.982], [10.437, 10.417, 1.112], [9.54, 7.401, 5.669], [5.606, 0.767, 5.949], [8.244, 8.567, 8.259], [3.103, 3.84, 3.853], [8.854, 8.015, 0.56], [8.892, 3.148, 4.052], [3.811, 10.237, 9.441], [10.017, 5.029, 7.123], [5.538, 8.688, 7.208], [8.019, 10.042, 5.844], [0.944, 2.938, 5.72], [7.91, 5.14, 0.464], [6.13, 6.6, 9.233], [3.504, 9.538, 1.975], [4.416, 4.215, 8.159], [1.826, 8.427, 10.47], [5.977, 8.18, 1.037], [9.21, 0.549, 9.214], [5.427, 2.045, 10.288], [1.586, 9.488, 4.388], [4.12, 6.786, 1.314], [1.201, 1.353, 8.44], [2.582, 8.352, 7.358], [7.358, 0.702, 3.378]]}}, "structure_relaxed_by_dft": {"cubic_cell_side_angstrom": 10.625, "positions_angstrom": {"Al": [[5.063, 4.198, 0.793], [8.016, 2.346, 6.887], [5.845, 3.254, 5.288], [9.556, 3.395, 9.142], [1.288, 5.876, 1.196], [1.703, 5.921, 5.559], [4.544, 6.107, 6.481], [4.992, 1.579, 2.739], [2.057, 1.388, 2.716], [6.944, 0.047, 0.203], [8.435, 2.238, 1.046]], "N": [[8.324, 2.036, 2.863], [6.02, 1.263, 4.35], [1.565, 7.951, 8.747], [0.625, 2.748, 9.185], [8.656, 6.425, 1.309], [8.059, 9.946, 4.087], [7.323, 8.871, 0.528], [1.336, 1.597, 6.746], [5.378, 6.896, 0.13], [4.995, 4.354, 6.473], [6.354, 9.977, 6.428], [6.639, 7.937, 8.332], [2.144, 9.433, 6.045], [0.044, 5.364, 8.689], [2.779, 4.256, 8.17], [3.257, 9.329, 0.183], [9.187, 0.667, 0.286], [9.011, 7.326, 3.998], [0.621, 4.545, 6.11], [4.732, 8.23, 2.172], [8.815, 8.699, 6.592], [5.245, 0.397, 9.869], [5.111, 3.547, 9.574], [9.257, 7.854, 9.427], [9.619, 8.997, 1.771], [3.618, 0.478, 2.403], [4.032, 9.057, 8.049]], "O": [[4.066, 5.259, 1.771], [2.575, 7.116, 0.943], [8.982, 6.148, 6.563], [2.831, 5.38, 4.303], [8.921, 3.813, 0.175], [8.977, 3.813, 7.473], [10.608, 9.407, 4.238], [6.705, 4.499, 1.315], [0.787, 9.637, 0.115], [6.217, 2.053, 6.796], [10.293, 2.612, 4.694], [6.466, 0.362, 2.004], [8.037, 10.106, 8.819], [8.61, 0.851, 6.218], [7.026, 1.876, 0.039], [0.578, 0.773, 2.07], [4.698, 3.327, 3.79], [0.513, 7.222, 5.669], [2.611, 0.63, 8.904], [0.488, 7.131, 0.166], [2.361, 3.117, 2.583], [2.426, 2.951, 5.025], [0.001, 0.219, 8.566], [1.674, 4.632, 0.127], [0.407, 5.956, 2.654], [1.892, 0.513, 4.374], [2.307, 8.877, 3.047], [5.302, 7.573, 6.034], [8.958, 4.606, 3.346], [4.906, 5.936, 8.353], [2.875, 6.842, 6.608], [7.727, 3.306, 5.229], [7.398, 5.637, 9.613], [3.997, 0.855, 6.147], [4.891, 2.49, 1.189], [8.563, 1.943, 8.654]], "Si": [[0.131, 7.017, 9.175], [1.528, 4.22, 9.197], [9.274, 8.937, 3.426], [9.434, 6.078, 2.877], [2.426, 0.545, 5.973], [10.419, 10.396, 1.118], [9.519, 7.396, 5.665], [5.596, 0.77, 5.945], [8.228, 8.552, 8.248], [3.109, 3.842, 3.834], [8.85, 7.994, 0.553], [8.881, 3.136, 4.038], [3.813, 10.214, 9.42], [10.005, 5.023, 7.101], [5.532, 8.677, 7.189], [8.016, 10.036, 5.837], [0.951, 2.94, 5.703], [7.891, 5.133, 0.473], [6.115, 6.589, 9.215], [3.488, 9.52, 1.982], [4.412, 4.209, 8.134], [1.826, 8.406, 10.459], [5.976, 8.169, 1.047], [9.199, 0.556, 9.197], [5.423, 2.038, 10.26], [1.571, 9.465, 4.39], [4.116, 6.785, 1.319], [1.2, 1.35, 8.427], [2.577, 8.332, 7.35], [7.341, 0.702, 3.372]]}}, "run_times": ["melt and quench on the learned potential PET-MAD-S 1.6 (with VASP's single points, to correct its pressure), 6 runs (101 to 104 atoms): 3,342 to 5,488 s each on 4 vCPUs (AMD EPYC, Intel Xeon).", "r²SCAN+rVV10 relaxation in VASP, 6 runs (101 to 104 atoms): 183 to 363 s each on 16 vCPUs (AMD EPYC, Intel Xeon).", "r²SCAN response to a field in VASP, 4 runs (104 atoms): 825 to 1,514 s each on 16 vCPUs (AMD EPYC, Intel Xeon).", "r²SCAN+rVV10 force constants in VASP, 4 runs (104 atoms): 542 to 686 s each on 16 vCPUs (AMD EPYC).", "r²SCAN+rVV10 elastic constants in VASP, 6 runs (101 to 104 atoms): 584 to 873 s each on 16 vCPUs (AMD EPYC).", "HSE06 levels in VASP, 4 runs (104 atoms): 104 to 141 s each on 16 vCPUs (AMD EPYC, Intel Xeon).", "r²SCAN optical spectrum in VASP, 4 runs (104 atoms): 357 to 534 s each on 16 vCPUs (AMD EPYC)."]}